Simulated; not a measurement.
{"material": "amorphous Hf₇₈Mg₂₂ oxide", "family": "amorphous high-κ oxides", "design": {"base": "Hf", "second": "Mg", "second_percent": 22, "third": null, "third_percent": 0, "fourth": null, "fourth_percent": 0, "nitrogen": 0}, "nominal_atomic_percent": {"Hf": 28.06, "Mg": 7.91, "O": 64.03}, "method": "One cell of this glass, which learned potentials quenched from the melt and DFT then relaxed. One cell's values scatter about the glass's. Springs kept the hot anions from pairing. So fast a quench leaves more disorder than a real glass has, and the composition may really crystallise or unmix. VASP then calculated the cells in r²SCAN+rVV10 at one k-point, without spin. A cell counts as relaxed if no force is over 0.15 eV/Å. A learned potential proposes how the ions follow a strain or a field, and directions in which it slides are pinned. That can leave one cell's modulus a fifth too high. The moduli are Voigt's averages, an upper bound. Neighbours are counted within 1.32 times the cation's usual distance to its three nearest anions, and their means are over the cations. The mean bond length averages each kind of bond's median. The formation energy is from the elements' crystals and molecules, whose runs had their own cutoff and k-meshes, with no correction. The electrons' responses are plain r²SCAN's. The spectrum is of independent electrons on a finer mesh, with the empty bands raised by HSE06's shift. Tauc's line is fitted where α is 30,000 to 200,000 per cm, and no gap is given where it ends well below the cells' lowest transitions. The index is at 633 nm, from ε∞ in a finite field, with that spectrum's dispersion.", "check_against_measurements": {"summary": "Against measurements on dense films and bulk glasses of oxides and oxynitrides, this method's mean error, and its root-mean-square error in a change, were: density 1% low and 5% (45 cases); Young's modulus 18% low and 21% (29 cases); index 1% high and 3% (34 cases); dielectric constant κ 3% low and 37% (76 cases); Tauc gap 13% low and 23% (31 cases, and 1 with no value). Over amorphous materials of all sorts, they were 1% high and 2% for 50 bond lengths, and 1% high and 13% for 53 coordination numbers. No formation energy or thermal conductivity was compared.", "properties": {"density": {"bar": "met", "least_change_taken_as_resolved": "12%"}, "Young's modulus": {"bar": "missed, with an error in a change of 21% (23% among films), against a bar of 11% and 64% for predicting no change", "least_change_taken_as_resolved": "26%"}, "refractive index": {"bar": "missed, with an error in a change of 4.1% among films, against a bar of 3.5% and 19% for predicting no change", "least_change_taken_as_resolved": "7%"}, "dielectric constant κ": {"bar": "missed, with an error in a change of 37% (45% among films), against a bar of 15% and 90% for predicting no change", "least_change_taken_as_resolved": "57%"}, "Tauc gap": {"bar": "missed, with an error in a change of 23%, against a bar of 9% and 39% for predicting no change", "least_change_taken_as_resolved": "26%"}, "mean bond length": {"bar": "missed, with an error in a change of 2.7% among films, against a bar of 2% and 22% for predicting no change", "least_change_taken_as_resolved": "4%"}, "mean coordination number": {"bar": "missed, with an error in a change of 13% (15% among films), against a bar of 10% and 69% for predicting no change", "least_change_taken_as_resolved": "17%"}}}, "atoms_in_the_cell": {"Hf": 28, "Mg": 8, "O": 64}, "density_g_per_cm3": 8.616, "youngs_modulus_gpa": 140.416, "mean_coordination": 6.139, "mean_bond_length_angstrom": 2.093, "formation_energy_ev_per_atom": -3.588, "static_dielectric_constant": 18.548, "refractive_index": 2.038, "tauc_gap_ev": 5.467, "bulk_modulus_gpa": 117.902, "shear_modulus_gpa": 53.944, "electronic_dielectric_constant": 4.038, "hse06_gap_between_levels_at_gamma_ev": 5.262, "failures": [], "structure_from_the_learned_potential": {"cubic_cell_side_angstrom": 10.636, "positions_angstrom": {"Hf": [[6.672, 3.815, 0.504], [8.84, 10.283, 0.629], [1.681, 6.585, 8.299], [3.031, 8.76, 2.634], [7.907, 0.205, 5.965], [0.763, 0.82, 6.081], [3.481, 1.233, 4.204], [6.966, 8.353, 8.144], [2.775, 2.395, 8.445], [10.302, 8.264, 6.34], [9.411, 2.235, 8.616], [1.847, 3.621, 3.145], [7.972, 5.24, 5.993], [0.33, 6.189, 3.832], [0.875, 10.032, 9.352], [5.953, 2.905, 7.715], [9.174, 5.577, 9.024], [4.88, 5.99, 2.243], [5.883, 3.629, 4.303], [4.767, 5.685, 8.957], [9.855, 4.516, 1.145], [0.331, 7.697, 0.921], [4.622, 10.634, 6.943], [0.38, 4.053, 6.191], [0.015, 10.011, 3.234], [6.277, 0.155, 3.309], [3.798, 1.186, 0.686], [5.909, 7.673, 4.665]], "Mg": [[8.921, 2.533, 3.288], [6.226, 0.521, 9.65], [3.632, 4.884, 5.898], [8.32, 7.59, 3.05], [3.444, 7.971, 6.28], [2.767, 4.585, 0.492], [3.75, 8.681, 9.671], [5.937, 8.73, 0.733]], "O": [[1.349, 9.518, 1.667], [4.067, 7.786, 1.291], [0.124, 6.085, 10.358], [9.182, 4.118, 7.374], [1.449, 4.668, 7.67], [3.863, 7.971, 4.275], [9.96, 10.297, 5.149], [4.663, 1.43, 8.43], [2.94, 5.867, 9.731], [1.797, 8.252, 9.779], [4.712, 10.158, 10.512], [1.785, 10.511, 4.269], [9.949, 0.753, 9.859], [0.573, 9.871, 7.418], [7.115, 9.337, 4.485], [5.084, 5.651, 4.346], [1.121, 3.905, 1.257], [5.611, 8.074, 6.563], [1.552, 7.572, 6.439], [3.618, 6.335, 7.32], [2.672, 1.924, 2.419], [7.031, 10.31, 1.568], [4.761, 10.456, 4.947], [0.814, 2.195, 7.709], [6.181, 4.388, 2.423], [10.008, 5.769, 5.634], [5.442, 7.55, 9.391], [6.504, 10.311, 7.626], [4.047, 3.803, 7.726], [9.862, 3.759, 9.79], [10.405, 4.191, 3.284], [9.74, 6.374, 2.147], [0.872, 2.482, 4.903], [1.743, 5.015, 4.847], [2.355, 0.646, 9.767], [5.612, 2.043, 0.444], [7.45, 1.993, 8.94], [3.194, 4.919, 2.403], [4.14, 10.481, 2.456], [8.392, 3.161, 1.476], [10.038, 8.941, 10.254], [6.331, 4.335, 9.1], [10.287, 7.017, 8.025], [5.341, 1.92, 3.365], [3.514, 9.288, 7.769], [7.695, 6.419, 7.811], [5.036, 5.19, 0.382], [8.122, 5.427, 0.089], [9.32, 1.417, 6.728], [6.114, 4.428, 6.324], [7.416, 9.406, 9.918], [3.179, 2.921, 10.283], [7.684, 6.726, 4.747], [3.721, 3.219, 4.724], [9.79, 0.793, 2.214], [2.879, 1.143, 6.419], [7.917, 3.807, 4.571], [9.416, 8.85, 1.979], [7.844, 1.093, 4.101], [1.579, 7.171, 2.565], [6.356, 7.538, 2.491], [10.209, 8.018, 4.286], [8.511, 9.004, 6.942], [6.312, 1.715, 6.139]]}}, "structure_relaxed_by_dft": {"cubic_cell_side_angstrom": 10.621, "positions_angstrom": {"Hf": [[6.661, 3.814, 0.52], [8.832, 10.275, 0.619], [1.682, 6.569, 8.29], [3.022, 8.76, 2.629], [7.894, 0.221, 5.939], [0.76, 0.8, 6.06], [3.476, 1.232, 4.207], [6.952, 8.36, 8.124], [2.77, 2.402, 8.427], [10.27, 8.232, 6.337], [9.408, 2.225, 8.592], [1.844, 3.608, 3.139], [7.963, 5.237, 6.002], [0.335, 6.184, 3.835], [0.882, 10.014, 9.337], [5.948, 2.886, 7.707], [9.151, 5.559, 9.022], [4.871, 5.979, 2.253], [5.891, 3.594, 4.321], [4.775, 5.66, 8.938], [9.841, 4.506, 1.15], [0.331, 7.682, 0.916], [4.593, 10.59, 6.94], [0.386, 4.034, 6.182], [0.006, 9.991, 3.222], [6.258, 0.151, 3.291], [3.79, 1.189, 0.676], [5.896, 7.674, 4.659]], "Mg": [[8.918, 2.533, 3.29], [6.208, 0.52, 9.634], [3.645, 4.888, 5.872], [8.318, 7.586, 3.067], [3.431, 7.951, 6.271], [2.777, 4.591, 0.495], [3.742, 8.625, 9.698], [5.938, 8.716, 0.72]], "O": [[1.351, 9.514, 1.64], [4.054, 7.777, 1.28], [0.12, 6.066, 10.335], [9.176, 4.109, 7.366], [1.444, 4.645, 7.679], [3.853, 7.942, 4.254], [9.929, 10.292, 5.122], [4.651, 1.422, 8.416], [2.949, 5.878, 9.72], [1.777, 8.223, 9.772], [4.694, 10.139, 10.493], [1.788, 10.468, 4.265], [9.954, 0.751, 9.833], [0.564, 9.848, 7.402], [7.114, 9.335, 4.48], [5.091, 5.644, 4.36], [1.127, 3.907, 1.253], [5.57, 8.115, 6.556], [1.541, 7.547, 6.409], [3.617, 6.321, 7.311], [2.676, 1.911, 2.412], [7.021, 10.297, 1.55], [4.752, 10.427, 4.936], [0.81, 2.192, 7.677], [6.152, 4.366, 2.434], [9.994, 5.763, 5.628], [5.442, 7.537, 9.368], [6.49, 10.32, 7.602], [4.052, 3.808, 7.723], [9.831, 3.743, 9.784], [10.388, 4.178, 3.285], [9.739, 6.364, 2.153], [0.893, 2.466, 4.881], [1.74, 4.996, 4.849], [2.349, 0.661, 9.747], [5.613, 2.044, 0.431], [7.452, 1.963, 8.903], [3.183, 4.926, 2.411], [4.147, 10.465, 2.447], [8.373, 3.153, 1.481], [10.022, 8.929, 10.241], [6.348, 4.319, 9.093], [10.27, 7.002, 8.016], [5.321, 1.914, 3.36], [3.475, 9.257, 7.786], [7.679, 6.423, 7.807], [5.032, 5.187, 0.383], [8.116, 5.429, 0.117], [9.312, 1.438, 6.687], [6.111, 4.425, 6.333], [7.403, 9.396, 9.888], [3.189, 2.929, 10.265], [7.675, 6.733, 4.767], [3.718, 3.215, 4.731], [9.774, 0.795, 2.196], [2.878, 1.134, 6.417], [7.918, 3.815, 4.571], [9.392, 8.842, 1.975], [7.817, 1.11, 4.078], [1.572, 7.185, 2.568], [6.342, 7.542, 2.508], [10.183, 8.01, 4.274], [8.497, 9.012, 6.93], [6.285, 1.739, 6.091]]}}, "run_times": ["melt and quench on the learned potential PET-MAD-S 1.6 (with VASP's single points, to correct its pressure), 6 runs (100 atoms): 5,430 to 9,739 s each on 4 vCPUs (AMD EPYC, Intel Xeon).", "r²SCAN+rVV10 relaxation in VASP, 6 runs (100 atoms): 250 to 488 s each on 16 vCPUs (AMD EPYC, Intel Xeon).", "r²SCAN response to a field in VASP, 4 runs (100 atoms): 985 to 2,220 s each on 16 vCPUs (AMD EPYC, Intel Xeon).", "r²SCAN+rVV10 force constants in VASP, 4 runs (100 atoms): 435 to 801 s each on 16 vCPUs (AMD EPYC, Intel Xeon).", "r²SCAN+rVV10 elastic constants in VASP, 6 runs (100 atoms): 745 to 1,192 s each on 16 vCPUs (AMD EPYC, Intel Xeon).", "HSE06 levels in VASP, 4 runs (100 atoms): 148 to 271 s each on 16 vCPUs (AMD EPYC, Intel Xeon).", "r²SCAN optical spectrum in VASP, 4 runs (100 atoms): 412 to 868 s each on 16 vCPUs (AMD EPYC, Intel Xeon)."]}